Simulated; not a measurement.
{"series": "Selective deposition: Si₂Cl₆ [hexachlorodisilane] on each surface", "what_changes": "the surface", "about": "These values are gathered from the members' own records, and the series may have further members that aren't given here. A pair of members is compared in the methods that have both. The methods disagree on it if two put it in opposite orders, each by more than any stated margin, and it's otherwise too close to tell if one is within that margin. Signs are counted likewise. A percentage is null where the mean size is within the margin. Agreement between methods doesn't show that they're right.", "quantities": [{"quantity": "the whole molecule's adsorption energy, in eV", "methods_and_checks": ["Plane-wave PAW DFT on slabs in the DFT code. Learned potentials proposed the structures, r²SCAN+rVV10 converged them, and any other method is a single point on those. Energies have no zero-point terms. The fastest of the searched reactions is taken for each member, by transition-state theory at 250 °C and 10 Pa, so its sort can change along the series. No rate can exceed the gas's collisions with a site. A star marks what is bound to the surface, and an amorphous face is one small patch, whose sites may not be typical. A product can fall back until its by-product leaves, or until a further step uses it up, which is assumed to take a second. An H atom that splits off an arriving molecule on a metal is assumed not to return. This method's transition states missed our check against measurements: r²SCAN+rVV10 put 18 of 19, mostly of small molecules on silicon and metals, lower against the gas than experiments do, and was off by 0.38 eV on average (76% of their mean size, or 3.7 decades in a rate at 250 °C), and rev-vdW-DF2 by 0.30 eV (59%). A second check judged r²SCAN+rVV10's mean errors by pass marks that we fixed beforehand. Its measurements are mostly of small molecules, and its desorptions mostly of weakly bound ones, near 200 K. The 55 free-energy barriers to desorption from metals were 22% off, mostly too high, which passes, but is no better than guessing one value for all (rev-vdW-DF2 was 30% off, mostly too low, and misses). Without Au and Ag r²SCAN+rVV10's error is 32%, which would miss. The 31 on bare oxides and graphite were 18% off, which passes (rev-vdW-DF2 was 29% off, and misses). The 20 prefactors of desorption were 1.5 decades off, mostly too high, which only just passes, but is no better than guessing one value for all. The 16 free-energy barriers to a first reaction on metals were 26% off, mostly too low, which misses (rev-vdW-DF2 was 26% off, mostly too low, and misses). The 14 free-energy barriers to a layer's decomposition on metals were 51% off, mostly too high, which misses, and is no better than guessing one value for all (rev-vdW-DF2 was 50% off, and misses). The worst was four times too high, in a perfect layer that left its fragments no free site, and 3 more layers gave no value. The 10 chances that a precursor reacts at a collision were 4.2 decades off, too high in 8, which misses, and is no better than guessing one value for all (rev-vdW-DF2 was 4.0 decades off, too high in 8, and misses). About half of those references are our estimates from the dose that saturates a face, whereas the calculation is for its best site. The 12 chances that H₂ or CH₄ reacts at a collision with a metal were 1.6 decades off, too high in 12, which passes (rev-vdW-DF2 was 1.0 decades off, too high in 10, and passes). The 43 full layers' densities were 27% off, which misses. On metals the outcome was right for 42 of 43 molecules that react on heating, and 18 of 27 that leave whole, which misses. Another 5 of its slowest cases hadn't ended. No rate was checked for a precursor of Mo, Ru or Hf, on a native oxide, or for any precursor on a layer. These are calculated steps on ideal slabs, and no forecast of whether or where a film grows, even where the methods agree. A rule that we built on such steps called 22 of 50 published cases of selective deposition rightly (44%), where always saying “no selectivity” gets 25."], "members": [{"member": "Si(100)-(2×1), with one H on each dimer atom", "note": "Our H-terminated Si(100) is taken to keep all its H, but a dimer's loss of H₂ costs only 2.2 eV on average in r²SCAN+rVV10. So a hot face has some bare dimers, whose reactions are left out, and can outweigh those that are given.", "r²SCAN+rVV10": -0.46, "rev-vdW-DF2": -0.46, "optB88-vdW": -0.65, "HSE06-D3(BJ)": -0.7, "ωB97M-V": -0.64}, {"member": "amorphous SiO₂ with 4.1 OH per nm²", "r²SCAN+rVV10": -0.77, "rev-vdW-DF2": -0.7, "optB88-vdW": -1.03, "HSE06-D3(BJ)": -0.97, "ωB97M-V": -0.84}, {"member": "amorphous Si₃N₄ with 4.3 NH₂ and 4.3 NH per nm²", "note": "One of the face's protons moved to, or well towards, another atom under the bound molecule. The binding includes that, and no barrier to it was searched for.", "r²SCAN+rVV10": -1.27, "rev-vdW-DF2": -1.15, "optB88-vdW": -1.36, "HSE06-D3(BJ)": -1.56, "ωB97M-V": -1.38}, {"member": "bare Cu(111)", "note": "The search for poses also met a reacted state (Si₂Cl₆ → Si₂Cl₄* + Cl* + Cl*) at about -2.4 eV in r²SCAN+rVV10, below the bound molecule and every product on the surface that is given. No path to it is given, so the molecule may be held more firmly than these values and rates suggest.", "r²SCAN+rVV10": -0.68, "rev-vdW-DF2": -0.49, "optB88-vdW": -0.68}, {"member": "bare TiN(100)", "note": "The bound molecule has a bond far longer than in the gas (Cl–Si, by 22%), so it's only loosely called whole.", "r²SCAN+rVV10": -3.07, "rev-vdW-DF2": -2.83, "optB88-vdW": -3.08}, {"member": "bare W(110)", "note": "The search for poses also met a reacted state (Si₂Cl₆ → SiCl* + Cl* + SiCl₂* + Cl* + Cl*) at about -7.5 eV in r²SCAN+rVV10, below the bound molecule and every product on the surface that is given. No path to it is given, so the molecule may be held more firmly than these values and rates suggest.", "r²SCAN+rVV10": -0.87, "rev-vdW-DF2": -0.66, "optB88-vdW": -0.69}, {"member": "methylated amorphous SiO₂ (a model of SiOCH), with 2.8 Si–CH₃ and 1.4 OH per nm²", "r²SCAN+rVV10": -0.54, "rev-vdW-DF2": -0.5, "optB88-vdW": -0.74, "HSE06-D3(BJ)": -0.71, "ωB97M-V": -0.6}], "agreement": {"margin": 0.03, "all methods": {"on_each_member's_sign": {"agree": 7, "disagree": 0}, "on_each_pair's_order": {"agree": 15, "disagree": 4, "too_close_to_tell": 2}}, "rev-vdW-DF2 against r²SCAN+rVV10": {"on_each_member's_sign": {"agree": 7, "disagree": 0}, "on_each_pair's_order": {"agree": 18, "disagree": 1, "too_close_to_tell": 2}, "mean_difference": 0.124, "mean_absolute_difference_as_percent_of_the_mean_size": 11.4, "mean_absolute_difference_in_changes_between_members_as_percent_of_their_mean_size": 12.4}, "optB88-vdW against r²SCAN+rVV10": {"on_each_member's_sign": {"agree": 7, "disagree": 0}, "on_each_pair's_order": {"agree": 16, "disagree": 3, "too_close_to_tell": 2}, "mean_difference": -0.0814, "mean_absolute_difference_as_percent_of_the_mean_size": 12.1, "mean_absolute_difference_in_changes_between_members_as_percent_of_their_mean_size": 20.0}, "HSE06-D3(BJ) against r²SCAN+rVV10": {"on_each_member's_sign": {"agree": 4, "disagree": 0}, "on_each_pair's_order": {"agree": 5, "disagree": 0, "too_close_to_tell": 1}, "mean_difference": -0.225, "mean_absolute_difference_as_percent_of_the_mean_size": 29.6, "mean_absolute_difference_in_changes_between_members_as_percent_of_their_mean_size": 15.0}, "ωB97M-V against r²SCAN+rVV10": {"on_each_member's_sign": {"agree": 4, "disagree": 0}, "on_each_pair's_order": {"agree": 5, "disagree": 1}, "mean_difference": -0.105, "mean_absolute_difference_as_percent_of_the_mean_size": 13.8, "mean_absolute_difference_in_changes_between_members_as_percent_of_their_mean_size": 15.0}}}, {"quantity": "the energy of the fastest reaction's top, from the reactants, in eV", "methods_and_checks": ["Plane-wave PAW DFT on slabs in the DFT code. Learned potentials proposed the structures, r²SCAN+rVV10 converged them, and any other method is a single point on those. Energies have no zero-point terms. The fastest of the searched reactions is taken for each member, by transition-state theory at 250 °C and 10 Pa, so its sort can change along the series. No rate can exceed the gas's collisions with a site. A star marks what is bound to the surface, and an amorphous face is one small patch, whose sites may not be typical. A product can fall back until its by-product leaves, or until a further step uses it up, which is assumed to take a second. An H atom that splits off an arriving molecule on a metal is assumed not to return. This method's transition states missed our check against measurements: r²SCAN+rVV10 put 18 of 19, mostly of small molecules on silicon and metals, lower against the gas than experiments do, and was off by 0.38 eV on average (76% of their mean size, or 3.7 decades in a rate at 250 °C), and rev-vdW-DF2 by 0.30 eV (59%). A second check judged r²SCAN+rVV10's mean errors by pass marks that we fixed beforehand. Its measurements are mostly of small molecules, and its desorptions mostly of weakly bound ones, near 200 K. The 55 free-energy barriers to desorption from metals were 22% off, mostly too high, which passes, but is no better than guessing one value for all (rev-vdW-DF2 was 30% off, mostly too low, and misses). Without Au and Ag r²SCAN+rVV10's error is 32%, which would miss. The 31 on bare oxides and graphite were 18% off, which passes (rev-vdW-DF2 was 29% off, and misses). The 20 prefactors of desorption were 1.5 decades off, mostly too high, which only just passes, but is no better than guessing one value for all. The 16 free-energy barriers to a first reaction on metals were 26% off, mostly too low, which misses (rev-vdW-DF2 was 26% off, mostly too low, and misses). The 14 free-energy barriers to a layer's decomposition on metals were 51% off, mostly too high, which misses, and is no better than guessing one value for all (rev-vdW-DF2 was 50% off, and misses). The worst was four times too high, in a perfect layer that left its fragments no free site, and 3 more layers gave no value. The 10 chances that a precursor reacts at a collision were 4.2 decades off, too high in 8, which misses, and is no better than guessing one value for all (rev-vdW-DF2 was 4.0 decades off, too high in 8, and misses). About half of those references are our estimates from the dose that saturates a face, whereas the calculation is for its best site. The 12 chances that H₂ or CH₄ reacts at a collision with a metal were 1.6 decades off, too high in 12, which passes (rev-vdW-DF2 was 1.0 decades off, too high in 10, and passes). The 43 full layers' densities were 27% off, which misses. On metals the outcome was right for 42 of 43 molecules that react on heating, and 18 of 27 that leave whole, which misses. Another 5 of its slowest cases hadn't ended. No rate was checked for a precursor of Mo, Ru or Hf, on a native oxide, or for any precursor on a layer. These are calculated steps on ideal slabs, and no forecast of whether or where a film grows, even where the methods agree. A rule that we built on such steps called 22 of 50 published cases of selective deposition rightly (44%), where always saying “no selectivity” gets 25."], "members": [{"member": "Si(100)-(2×1), with one H on each dimer atom", "note": "Si–H* + Si₂Cl₆ → Si–Cl* + SiH(SiCl₃)Cl₂. Our H-terminated Si(100) is taken to keep all its H, but a dimer's loss of H₂ costs only 2.2 eV on average in r²SCAN+rVV10. So a hot face has some bare dimers, whose reactions are left out, and can outweigh those that are given.", "r²SCAN+rVV10": 1.04, "rev-vdW-DF2": 0.89, "optB88-vdW": 0.75, "HSE06-D3(BJ)": 0.8, "ωB97M-V": 1.05}, {"member": "amorphous SiO₂ with 4.1 OH per nm²", "note": "O–H* + Si₂Cl₆ → O–Si(SiCl₃)Cl₂* + HCl. Its saddle is very loose, or another motion's.", "r²SCAN+rVV10": 0.02, "rev-vdW-DF2": 0.12, "optB88-vdW": -0.13, "HSE06-D3(BJ)": -0.05, "ωB97M-V": 0.02}, {"member": "amorphous Si₃N₄ with 4.3 NH₂ and 4.3 NH per nm²", "note": "N–H* + Si₂Cl₆ → N–Si(SiCl₃)Cl₂* + HCl. At its path's end the HCl has given its proton to another atom, so its desorption energy includes its forming again. In r²SCAN+rVV10 its products lie 0.22 eV above that top, which can matter more to its rate. One of the face's protons moved to, or well towards, another atom under the bound molecule. The binding includes that, and no barrier to it was searched for.", "r²SCAN+rVV10": -0.54, "rev-vdW-DF2": -0.46, "optB88-vdW": -0.63, "HSE06-D3(BJ)": -0.79, "ωB97M-V": -0.56}, {"member": "bare Cu(111)", "note": "Si₂Cl₆ → Si(SiCl₃)Cl₂* + Cl*. The search for poses also met a reacted state (Si₂Cl₆ → Si₂Cl₄* + Cl* + Cl*) at about -2.4 eV in r²SCAN+rVV10, below the bound molecule and every product on the surface that is given. No path to it is given, so the molecule may be held more firmly than these values and rates suggest.", "r²SCAN+rVV10": -0.01, "rev-vdW-DF2": 0.26, "optB88-vdW": 0.14}, {"member": "bare TiN(100)", "note": "Si₂Cl₆ → SiCl₃* + SiCl₃*. The bound molecule has a bond far longer than in the gas (Cl–Si, by 22%), so it's only loosely called whole.", "r²SCAN+rVV10": -2.48, "rev-vdW-DF2": -2.29, "optB88-vdW": -2.56}, {"member": "bare W(110)", "note": "Si₂Cl₆ → Si₂Cl₃* + Cl* + Cl* + Cl*, in which further bonds part too. Bonds other than its own changed too, and the energies include that. The search for poses also met a reacted state (Si₂Cl₆ → SiCl* + Cl* + SiCl₂* + Cl* + Cl*) at about -7.5 eV in r²SCAN+rVV10, below the bound molecule and every product on the surface that is given. No path to it is given, so the molecule may be held more firmly than these values and rates suggest.", "r²SCAN+rVV10": -0.75, "rev-vdW-DF2": -0.57, "optB88-vdW": -0.57}, {"member": "methylated amorphous SiO₂ (a model of SiOCH), with 2.8 Si–CH₃ and 1.4 OH per nm²", "note": "O–H* + Si₂Cl₆ → O–Si(SiCl₃)Cl₂* + HCl.", "r²SCAN+rVV10": 0.29, "rev-vdW-DF2": 0.34, "optB88-vdW": 0.15, "HSE06-D3(BJ)": 0.19, "ωB97M-V": 0.29}], "agreement": {"margin": 0.03, "all methods": {"on_each_member's_sign": {"agree": 5, "disagree": 1, "too_close_to_tell": 1}, "on_each_pair's_order": {"agree": 18, "disagree": 1, "too_close_to_tell": 2}}, "rev-vdW-DF2 against r²SCAN+rVV10": {"on_each_member's_sign": {"agree": 5, "disagree": 0, "too_close_to_tell": 2}, "on_each_pair's_order": {"agree": 20, "disagree": 0, "too_close_to_tell": 1}, "mean_difference": 0.103, "mean_absolute_difference_as_percent_of_the_mean_size": 19.9, "mean_absolute_difference_in_changes_between_members_as_percent_of_their_mean_size": 12.4}, "optB88-vdW against r²SCAN+rVV10": {"on_each_member's_sign": {"agree": 5, "disagree": 0, "too_close_to_tell": 2}, "on_each_pair's_order": {"agree": 18, "disagree": 1, "too_close_to_tell": 2}, "mean_difference": -0.06, "mean_absolute_difference_as_percent_of_the_mean_size": 21.1, "mean_absolute_difference_in_changes_between_members_as_percent_of_their_mean_size": 15.7}, "HSE06-D3(BJ) against r²SCAN+rVV10": {"on_each_member's_sign": {"agree": 3, "disagree": 0, "too_close_to_tell": 1}, "on_each_pair's_order": {"agree": 6, "disagree": 0}, "mean_difference": -0.165, "mean_absolute_difference_as_percent_of_the_mean_size": 34.9, "mean_absolute_difference_in_changes_between_members_as_percent_of_their_mean_size": 13.6}, "ωB97M-V against r²SCAN+rVV10": {"on_each_member's_sign": {"agree": 3, "disagree": 0, "too_close_to_tell": 1}, "on_each_pair's_order": {"agree": 6, "disagree": 0}, "mean_difference": -0.0025, "mean_absolute_difference_as_percent_of_the_mean_size": 1.6, "mean_absolute_difference_in_changes_between_members_as_percent_of_their_mean_size": 1.8}}}, {"quantity": "the fastest reaction's barrier from the bound molecule, in eV", "methods_and_checks": ["Plane-wave PAW DFT on slabs in the DFT code. Learned potentials proposed the structures, r²SCAN+rVV10 converged them, and any other method is a single point on those. Energies have no zero-point terms. The fastest of the searched reactions is taken for each member, by transition-state theory at 250 °C and 10 Pa, so its sort can change along the series. No rate can exceed the gas's collisions with a site. A star marks what is bound to the surface, and an amorphous face is one small patch, whose sites may not be typical. A product can fall back until its by-product leaves, or until a further step uses it up, which is assumed to take a second. An H atom that splits off an arriving molecule on a metal is assumed not to return. This method's transition states missed our check against measurements: r²SCAN+rVV10 put 18 of 19, mostly of small molecules on silicon and metals, lower against the gas than experiments do, and was off by 0.38 eV on average (76% of their mean size, or 3.7 decades in a rate at 250 °C), and rev-vdW-DF2 by 0.30 eV (59%). A second check judged r²SCAN+rVV10's mean errors by pass marks that we fixed beforehand. Its measurements are mostly of small molecules, and its desorptions mostly of weakly bound ones, near 200 K. The 55 free-energy barriers to desorption from metals were 22% off, mostly too high, which passes, but is no better than guessing one value for all (rev-vdW-DF2 was 30% off, mostly too low, and misses). Without Au and Ag r²SCAN+rVV10's error is 32%, which would miss. The 31 on bare oxides and graphite were 18% off, which passes (rev-vdW-DF2 was 29% off, and misses). The 20 prefactors of desorption were 1.5 decades off, mostly too high, which only just passes, but is no better than guessing one value for all. The 16 free-energy barriers to a first reaction on metals were 26% off, mostly too low, which misses (rev-vdW-DF2 was 26% off, mostly too low, and misses). The 14 free-energy barriers to a layer's decomposition on metals were 51% off, mostly too high, which misses, and is no better than guessing one value for all (rev-vdW-DF2 was 50% off, and misses). The worst was four times too high, in a perfect layer that left its fragments no free site, and 3 more layers gave no value. The 10 chances that a precursor reacts at a collision were 4.2 decades off, too high in 8, which misses, and is no better than guessing one value for all (rev-vdW-DF2 was 4.0 decades off, too high in 8, and misses). About half of those references are our estimates from the dose that saturates a face, whereas the calculation is for its best site. The 12 chances that H₂ or CH₄ reacts at a collision with a metal were 1.6 decades off, too high in 12, which passes (rev-vdW-DF2 was 1.0 decades off, too high in 10, and passes). The 43 full layers' densities were 27% off, which misses. On metals the outcome was right for 42 of 43 molecules that react on heating, and 18 of 27 that leave whole, which misses. Another 5 of its slowest cases hadn't ended. No rate was checked for a precursor of Mo, Ru or Hf, on a native oxide, or for any precursor on a layer. These are calculated steps on ideal slabs, and no forecast of whether or where a film grows, even where the methods agree. A rule that we built on such steps called 22 of 50 published cases of selective deposition rightly (44%), where always saying “no selectivity” gets 25."], "members": [{"member": "Si(100)-(2×1), with one H on each dimer atom", "note": "Si–H* + Si₂Cl₆ → Si–Cl* + SiH(SiCl₃)Cl₂. Our H-terminated Si(100) is taken to keep all its H, but a dimer's loss of H₂ costs only 2.2 eV on average in r²SCAN+rVV10. So a hot face has some bare dimers, whose reactions are left out, and can outweigh those that are given.", "r²SCAN+rVV10": 1.5, "rev-vdW-DF2": 1.35, "optB88-vdW": 1.4, "HSE06-D3(BJ)": 1.49, "ωB97M-V": 1.7}, {"member": "amorphous SiO₂ with 4.1 OH per nm²", "note": "O–H* + Si₂Cl₆ → O–Si(SiCl₃)Cl₂* + HCl. Its saddle is very loose, or another motion's.", "r²SCAN+rVV10": 0.79, "rev-vdW-DF2": 0.81, "optB88-vdW": 0.9, "HSE06-D3(BJ)": 0.92, "ωB97M-V": 0.86}, {"member": "amorphous Si₃N₄ with 4.3 NH₂ and 4.3 NH per nm²", "note": "N–H* + Si₂Cl₆ → N–Si(SiCl₃)Cl₂* + HCl. At its path's end the HCl has given its proton to another atom, so its desorption energy includes its forming again. In r²SCAN+rVV10 its products lie 0.22 eV above that top, which can matter more to its rate. One of the face's protons moved to, or well towards, another atom under the bound molecule. The binding includes that, and no barrier to it was searched for.", "r²SCAN+rVV10": 0.72, "rev-vdW-DF2": 0.7, "optB88-vdW": 0.74, "HSE06-D3(BJ)": 0.76, "ωB97M-V": 0.82}, {"member": "bare Cu(111)", "note": "Si₂Cl₆ → Si(SiCl₃)Cl₂* + Cl*. The search for poses also met a reacted state (Si₂Cl₆ → Si₂Cl₄* + Cl* + Cl*) at about -2.4 eV in r²SCAN+rVV10, below the bound molecule and every product on the surface that is given. No path to it is given, so the molecule may be held more firmly than these values and rates suggest.", "r²SCAN+rVV10": 0.67, "rev-vdW-DF2": 0.75, "optB88-vdW": 0.81}, {"member": "bare TiN(100)", "note": "Si₂Cl₆ → SiCl₃* + SiCl₃*. The bound molecule has a bond far longer than in the gas (Cl–Si, by 22%), so it's only loosely called whole.", "r²SCAN+rVV10": 0.58, "rev-vdW-DF2": 0.54, "optB88-vdW": 0.53}, {"member": "bare W(110)", "note": "Si₂Cl₆ → Si₂Cl₃* + Cl* + Cl* + Cl*, in which further bonds part too. Bonds other than its own changed too, and the energies include that. The search for poses also met a reacted state (Si₂Cl₆ → SiCl* + Cl* + SiCl₂* + Cl* + Cl*) at about -7.5 eV in r²SCAN+rVV10, below the bound molecule and every product on the surface that is given. No path to it is given, so the molecule may be held more firmly than these values and rates suggest.", "r²SCAN+rVV10": 0.12, "rev-vdW-DF2": 0.1, "optB88-vdW": 0.11}, {"member": "methylated amorphous SiO₂ (a model of SiOCH), with 2.8 Si–CH₃ and 1.4 OH per nm²", "note": "O–H* + Si₂Cl₆ → O–Si(SiCl₃)Cl₂* + HCl.", "r²SCAN+rVV10": 0.83, "rev-vdW-DF2": 0.84, "optB88-vdW": 0.89, "HSE06-D3(BJ)": 0.9, "ωB97M-V": 0.89}], "agreement": {"margin": 0.03, "all methods": {"on_each_member's_sign": {"agree": 7, "disagree": 0}, "on_each_pair's_order": {"agree": 19, "disagree": 1, "too_close_to_tell": 1}}, "rev-vdW-DF2 against r²SCAN+rVV10": {"on_each_member's_sign": {"agree": 7, "disagree": 0}, "on_each_pair's_order": {"agree": 19, "disagree": 1, "too_close_to_tell": 1}, "mean_difference": -0.0171, "mean_absolute_difference_as_percent_of_the_mean_size": 6.5, "mean_absolute_difference_in_changes_between_members_as_percent_of_their_mean_size": 17.6}, "optB88-vdW against r²SCAN+rVV10": {"on_each_member's_sign": {"agree": 7, "disagree": 0}, "on_each_pair's_order": {"agree": 19, "disagree": 1, "too_close_to_tell": 1}, "mean_difference": 0.0243, "mean_absolute_difference_as_percent_of_the_mean_size": 9.4, "mean_absolute_difference_in_changes_between_members_as_percent_of_their_mean_size": 23.3}, "HSE06-D3(BJ) against r²SCAN+rVV10": {"on_each_member's_sign": {"agree": 4, "disagree": 0}, "on_each_pair's_order": {"agree": 5, "disagree": 0, "too_close_to_tell": 1}, "mean_difference": 0.0575, "mean_absolute_difference_as_percent_of_the_mean_size": 6.5, "mean_absolute_difference_in_changes_between_members_as_percent_of_their_mean_size": 18.9}, "ωB97M-V against r²SCAN+rVV10": {"on_each_member's_sign": {"agree": 4, "disagree": 0}, "on_each_pair's_order": {"agree": 5, "disagree": 0, "too_close_to_tell": 1}, "mean_difference": 0.107, "mean_absolute_difference_as_percent_of_the_mean_size": 11.2, "mean_absolute_difference_in_changes_between_members_as_percent_of_their_mean_size": 18.9}}}, {"quantity": "the fastest reaction's effective free-energy barrier G at 250 °C and 10 Pa, in eV, such that its rate for a site is (kT/h) exp(−G/kT)", "methods_and_checks": ["Plane-wave PAW DFT on slabs in the DFT code. Learned potentials proposed the structures, r²SCAN+rVV10 converged them, and any other method is a single point on those. Energies have no zero-point terms. The fastest of the searched reactions is taken for each member, by transition-state theory at 250 °C and 10 Pa, so its sort can change along the series. No rate can exceed the gas's collisions with a site. A star marks what is bound to the surface, and an amorphous face is one small patch, whose sites may not be typical. A product can fall back until its by-product leaves, or until a further step uses it up, which is assumed to take a second. An H atom that splits off an arriving molecule on a metal is assumed not to return. This method's transition states missed our check against measurements: r²SCAN+rVV10 put 18 of 19, mostly of small molecules on silicon and metals, lower against the gas than experiments do, and was off by 0.38 eV on average (76% of their mean size, or 3.7 decades in a rate at 250 °C), and rev-vdW-DF2 by 0.30 eV (59%). A second check judged r²SCAN+rVV10's mean errors by pass marks that we fixed beforehand. Its measurements are mostly of small molecules, and its desorptions mostly of weakly bound ones, near 200 K. The 55 free-energy barriers to desorption from metals were 22% off, mostly too high, which passes, but is no better than guessing one value for all (rev-vdW-DF2 was 30% off, mostly too low, and misses). Without Au and Ag r²SCAN+rVV10's error is 32%, which would miss. The 31 on bare oxides and graphite were 18% off, which passes (rev-vdW-DF2 was 29% off, and misses). The 20 prefactors of desorption were 1.5 decades off, mostly too high, which only just passes, but is no better than guessing one value for all. The 16 free-energy barriers to a first reaction on metals were 26% off, mostly too low, which misses (rev-vdW-DF2 was 26% off, mostly too low, and misses). The 14 free-energy barriers to a layer's decomposition on metals were 51% off, mostly too high, which misses, and is no better than guessing one value for all (rev-vdW-DF2 was 50% off, and misses). The worst was four times too high, in a perfect layer that left its fragments no free site, and 3 more layers gave no value. The 10 chances that a precursor reacts at a collision were 4.2 decades off, too high in 8, which misses, and is no better than guessing one value for all (rev-vdW-DF2 was 4.0 decades off, too high in 8, and misses). About half of those references are our estimates from the dose that saturates a face, whereas the calculation is for its best site. The 12 chances that H₂ or CH₄ reacts at a collision with a metal were 1.6 decades off, too high in 12, which passes (rev-vdW-DF2 was 1.0 decades off, too high in 10, and passes). The 43 full layers' densities were 27% off, which misses. On metals the outcome was right for 42 of 43 molecules that react on heating, and 18 of 27 that leave whole, which misses. Another 5 of its slowest cases hadn't ended. No rate was checked for a precursor of Mo, Ru or Hf, on a native oxide, or for any precursor on a layer. These are calculated steps on ideal slabs, and no forecast of whether or where a film grows, even where the methods agree. A rule that we built on such steps called 22 of 50 published cases of selective deposition rightly (44%), where always saying “no selectivity” gets 25."], "members": [{"member": "Si(100)-(2×1), with one H on each dimer atom", "note": "Si–H* + Si₂Cl₆ → Si–Cl* + SiH(SiCl₃)Cl₂. In r²SCAN+rVV10 that rate is 10^-11.4 s⁻¹. Our H-terminated Si(100) is taken to keep all its H, but a dimer's loss of H₂ costs only 2.2 eV on average in r²SCAN+rVV10. So a hot face has some bare dimers, whose reactions are left out, and can outweigh those that are given.", "r²SCAN+rVV10": 2.54, "rev-vdW-DF2": 2.39, "optB88-vdW": 2.24, "HSE06-D3(BJ)": 2.3, "ωB97M-V": 2.55}, {"member": "amorphous SiO₂ with 4.1 OH per nm²", "note": "O–H* + Si₂Cl₆ → O–Si(SiCl₃)Cl₂* + HCl. Its saddle is very loose, or another motion's. In r²SCAN+rVV10 that rate is 10^-2.5 s⁻¹.", "r²SCAN+rVV10": 1.61, "rev-vdW-DF2": 1.71, "optB88-vdW": 1.46, "HSE06-D3(BJ)": 1.54, "ωB97M-V": 1.61}, {"member": "amorphous Si₃N₄ with 4.3 NH₂ and 4.3 NH per nm²", "note": "N–H* + Si₂Cl₆ → N–Si(SiCl₃)Cl₂* + HCl. At its path's end the HCl has given its proton to another atom, so its desorption energy includes its forming again. In r²SCAN+rVV10 its products lie 0.22 eV above that top, which can matter more to its rate. In r²SCAN+rVV10 that rate is 10^2.5 s⁻¹. One of the face's protons moved to, or well towards, another atom under the bound molecule. The binding includes that, and no barrier to it was searched for.", "r²SCAN+rVV10": 1.1, "rev-vdW-DF2": 1.18, "optB88-vdW": 1.02, "HSE06-D3(BJ)": 0.93, "ωB97M-V": 1.08}, {"member": "bare Cu(111)", "note": "Si₂Cl₆ → Si(SiCl₃)Cl₂* + Cl*. In r²SCAN+rVV10 that rate is 10^-0.9 s⁻¹. The search for poses also met a reacted state (Si₂Cl₆ → Si₂Cl₄* + Cl* + Cl*) at about -2.4 eV in r²SCAN+rVV10, below the bound molecule and every product on the surface that is given. No path to it is given, so the molecule may be held more firmly than these values and rates suggest.", "r²SCAN+rVV10": 1.44, "rev-vdW-DF2": 1.71, "optB88-vdW": 1.59}, {"member": "bare TiN(100)", "note": "Si₂Cl₆ → SiCl₃* + SiCl₃*. No value is given, since a reaction is crossed far faster than any lasts, so that the rate would rest on what happens next. Even unreacted, the molecule stays bound for over a second. The bound molecule has a bond far longer than in the gas (Cl–Si, by 22%), so it's only loosely called whole."}, {"member": "bare W(110)", "note": "Si₂Cl₆ → Si₂Cl₃* + Cl* + Cl* + Cl*, in which further bonds part too. Bonds other than its own changed too, and the energies include that. In r²SCAN+rVV10 that rate is 10^4.1 s⁻¹. The search for poses also met a reacted state (Si₂Cl₆ → SiCl* + Cl* + SiCl₂* + Cl* + Cl*) at about -7.5 eV in r²SCAN+rVV10, below the bound molecule and every product on the surface that is given. No path to it is given, so the molecule may be held more firmly than these values and rates suggest.", "r²SCAN+rVV10": 0.92, "rev-vdW-DF2": 0.97, "optB88-vdW": 0.97}, {"member": "methylated amorphous SiO₂ (a model of SiOCH), with 2.8 Si–CH₃ and 1.4 OH per nm²", "note": "O–H* + Si₂Cl₆ → O–Si(SiCl₃)Cl₂* + HCl. In r²SCAN+rVV10 that rate is 10^-5.0 s⁻¹.", "r²SCAN+rVV10": 1.87, "rev-vdW-DF2": 1.92, "optB88-vdW": 1.73, "HSE06-D3(BJ)": 1.77, "ωB97M-V": 1.87}], "agreement": {"margin": 0.05, "all methods": {"on_each_member's_sign": {"agree": 6, "disagree": 0}, "on_each_pair's_order": {"agree": 13, "disagree": 1, "too_close_to_tell": 1}}, "rev-vdW-DF2 against r²SCAN+rVV10": {"on_each_member's_sign": {"agree": 6, "disagree": 0}, "on_each_pair's_order": {"agree": 14, "disagree": 0, "too_close_to_tell": 1}, "mean_difference": 0.0667, "mean_absolute_difference_as_percent_of_the_mean_size": 7.4, "mean_absolute_difference_in_changes_between_members_as_percent_of_their_mean_size": 21.6}, "optB88-vdW against r²SCAN+rVV10": {"on_each_member's_sign": {"agree": 6, "disagree": 0}, "on_each_pair's_order": {"agree": 13, "disagree": 1, "too_close_to_tell": 1}, "mean_difference": -0.0783, "mean_absolute_difference_as_percent_of_the_mean_size": 9.2, "mean_absolute_difference_in_changes_between_members_as_percent_of_their_mean_size": 27.5}, "HSE06-D3(BJ) against r²SCAN+rVV10": {"on_each_member's_sign": {"agree": 4, "disagree": 0}, "on_each_pair's_order": {"agree": 6, "disagree": 0}, "mean_difference": -0.145, "mean_absolute_difference_as_percent_of_the_mean_size": 8.1, "mean_absolute_difference_in_changes_between_members_as_percent_of_their_mean_size": 12.7}, "ωB97M-V against r²SCAN+rVV10": {"on_each_member's_sign": {"agree": 4, "disagree": 0}, "on_each_pair's_order": {"agree": 6, "disagree": 0}, "mean_difference": -0.0025, "mean_absolute_difference_as_percent_of_the_mean_size": 0.4, "mean_absolute_difference_in_changes_between_members_as_percent_of_their_mean_size": 2.0}}}]}